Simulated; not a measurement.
{"formula": "V5W4Mn", "space_group": "P4/mmm", "property": "orbital make-up of the electronic states", "method": {"name": "r²SCAN, with Löwdin's projections of the states", "program": "our DFT code", "known_error": "In our tests on 61 crystals, our DFT code and VASP agreed within 0.05 eV on a centre and 1 point on a share nine times in ten, but another choice of orbitals often changes a share by 10 to 60% of itself, and typically moves a centre by 0.1 eV, or by 0.3 for an early metal's d and 0.7 for a metal's p."}, "notes": ["Our DFT code projects the states on free atoms' orbitals, made orthogonal by Löwdin's method, and our own script averages over energy, so counts and shares are approximate.", "A shell's centre is the mean energy of the middle 80% of its filled states, over all its element's atoms, and its marks are the means around their 10% and 90% points. Its count includes its share of the bonds, so a formally empty shell has one too.", "Energies are from the Fermi level, and states are counted down to −12 eV, or −17 for V 3d and W 5d. A shell may have gaps between its marks, so its centre is a mean and needn't be a level. Weight in a distant band can pull a mark far out, and the centre too.", "Densities of states are of both spins, and are converged to about 5%, except beside narrow peaks and in dips. Those at the Fermi level are averaged over about 0.1 eV, so beside a steep edge they take in its tail.", "The rest of the states lies in shells that aren't named, such as most elements' outer s, or in no orbital, as between the atoms. Most metals' empty p shells aren't projected on, so their neighbours' counts and shares take in part of that weight.", "These states are calculated without spin–orbit coupling, which would split W 5d.", "The remaining notes are on the crystal's structure and ground state.", "r²SCAN can give a metal moments that are too large, or that the real one lacks, and can choose the wrong order."], "values": {"filled_shells": {"V 3d": {"electrons_per_atom": 3.9, "centre_eV": -1.66, "lower_mark_eV": -3.7, "upper_mark_eV": -0.4}, "W 5d": {"electrons_per_atom": 5.1, "centre_eV": -2.22, "lower_mark_eV": -4.1, "upper_mark_eV": -0.6}, "Mn 3d": {"electrons_per_atom": 5.8, "centre_eV": -2.26, "lower_mark_eV": -3.5, "upper_mark_eV": -0.7}}, "states_at_the_fermi_level_per_eV_per_atom": 0.66, "mean_states_per_eV_per_atom_in_ranges_from_the_fermi_level": {"−1.5 to 0 eV": 1.34, "−0.3 to 0 eV": 0.94, "0 to 0.3 eV": 0.51, "0 to 1.5 eV": 0.55}, "shares_at_the_fermi_level_percent": {"V 3d": 48, "W 5d": 28, "Mn 3d": 6, "the rest": 19}, "states_at_the_fermi_level_per_eV_per_atom_of_its_element": {"V 3d": 0.63, "W 5d": 0.45, "Mn 3d": 0.39}}, "structure": {"cell": {"a": 3.052, "c": 15.271}, "sites": [["V", "1a", 0, 0, 0], ["V", "2g", 0, 0, 0.202], ["V", "2g", 0, 0, 0.4028], ["W", "2h", 0.5, 0.5, 0.1008], ["W", "2h", 0.5, 0.5, 0.3027], ["Mn", "1d", 0.5, 0.5, 0.5]], "relaxed_in": "r²SCAN", "starting_structure": "a calculated one from the Alexandria database"}, "ground_state": {"method": "r²SCAN", "program": "our DFT code", "energy_above_hull_meV_per_atom": 26, "magnetic_order": "ferrimagnetic"}, "notes_on_the_results": {"notes": ["Within 1.5 eV of the Fermi level the density of states, per eV and atom and averaged over about 0.1 eV, is highest (1.65) at −0.55 eV. It stays above half of that from −2.78 to −0.08 eV, which reaches beyond those 1.5 eV. Within 1.5 eV of the Fermi level it is lowest (0.35) at +0.65 eV."]}, "run_times": {"this_property": ["Our DFT code, r²SCAN single point with density of states (10 atoms, 432 k-points, 2,205-point k-mesh for the density of states, spin-polarised): 57 s on 16 vCPUs (Intel Xeon)."]}}